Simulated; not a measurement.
{"formula": "RbIrCdIn2", "space_group": "P4/mmm", "property": "optical response and colour of a metal", "method": {"name": "r²SCAN", "program": "dft", "known_error": "In our tests on 21 metals, its reflectance near 633 nm missed the measured one by 4 percentage points in the median, but by 19 to 28 in copper, TiN and AuAl₂, and in an earlier test by 38 in VN."}, "notes": ["The spectrum is that of independent particles, without local fields or spin–orbit coupling. The free electrons' damping isn't calculated, but taken as 0.1 eV. The transitions between bands are smeared by 0.1 eV, and their lifetimes, which would smooth peaks and dips, are left out.", "A reflectance is a flat surface's at normal incidence, and the colour is that of its mirror reflection in daylight. They and ε are means over polarisations. The film is free-standing and has that mean ε, and the sunlight is AM1.5G. The sphere is far smaller than the wavelength, and a value for a range is a mean over photon energy. The dip is the lowest clear local minimum from 390 to 750 nm, and its place is only rough.", "The lowest plasmon is taken as the first energy at which ε₁ rises through zero with an ε₂ under 2, or under 5 if that zero is sharp. The strongest peak of energy loss can lie far higher."], "values": {"unscreened_plasma_energy_of_free_electrons_eV": 2.3, "polarisation_of_plasmon_and_onset": "none, as they are those of the mean ε", "lowest_plasmon_eV": 0.69, "interband_onset_eV": null, "width_of_clear_window_above_plasmon_eV": 0.6, "reflectance_percent": {"450 nm": 46, "550 nm": 42, "633 nm": 41, "650 nm": 41}, "permittivity_at_633_nm": {"ε1": 15, "ε2": 11}, "dip_in_reflectance": {"wavelength_nm": 410, "reflectance_percent": 43}, "interband_ε2": {"0.5 eV": 0.35, "0.75 eV": 0.13, "1 eV": 0.19, "1.25 eV": 0.78, "1.5 eV": 3.7, "2 eV": 12, "3 eV": 13, "5 eV": 5.2}, "colour_CIELAB": {"L*": 71, "a*": 0, "b*": -3, "C*": 3}, "sunlight_absorbed_by_an_opaque_piece_percent": 62, "daylight_through_a_10_nm_film_percent": 29, "width_of_hyperbolic_range_eV": 0.05, "absorption_of_a_small_sphere_in_water_um2_per_um3": {"400 to 700 nm": 10, "700 to 1350 nm": 1.1}, "mean_interband_ε2_from_800_to_2500_nm": 0.84}, "structure": {"cell": {"a": 5.176, "c": 5.364}, "sites": [["Rb", "1a", 0, 0, 0], ["Ir", "1d", 0.5, 0.5, 0.5], ["Cd", "1c", 0.5, 0.5, 0], ["In", "2e", 0, 0.5, 0.5]], "relaxed_in": "r²SCAN", "starting_structure": "a calculated one from the Open Quantum Materials Database"}, "ground_state": {"method": "r²SCAN", "program": "dft", "energy_above_hull_meV_per_atom": 0, "magnetic_order": "none"}, "notes_on_the_results": {"notes": ["With the transitions between bands, the lowest plasmon lies at 0.69 eV, where the mean ε₁ rises through zero and ε₂, with the free electrons' part, is 1.7. By axis, the lowest plasmons are: 0.65 eV across c and 0.80 eV along c.", "Up to 8 eV, the mean ε₂ of the transitions between bands has a local peak of 17 at 2.6 eV. It is already over 1 at 0.3 eV, the lowest energy that is looked at, so no onset is given. But it falls under 1 higher up. Counting only energies below 5 eV, it stays there longest from 0.38 eV, and that stretch ends at 1.29 eV. It stays under 1 from the plasmon up to 1.29 eV, which is a clear window of 0.60 eV.", "At 633 nm, depending on the polarisation, it reflects 44% across c and 35% along c, a contrast of 9 points.", "Between 0.5 and 5 eV, a small sphere of it in water absorbs with its most prominent peak at 0.59 eV, where its cross-section for each volume is 17 μm² per μm³ and ε is −2.8 + 2.7i for the polarisation that absorbs most. By 5 eV that cross-section has risen further, to 91. The sphere's plasmon needs ε₁ near −3.5 and a small ε₂.", "From 0.69 eV to 0.74 eV the crystal is hyperbolic: ε₁ is negative for one polarisation and positive for another, and in both larger in size than ε₂. The loss matters least at 0.71 eV, where ε is 2.6 + 1.6i across c and −2.7 + 1.6i along c. Its lower end is set by the positive ε₁, and just beyond it ε is 1.5 + 1.8i across c. Its upper end is set by the negative ε₁, and just beyond it ε is −1.4 + 1.4i along c."]}, "run_times": {"this_property": ["r²SCAN single point with independent-particle optics (5 atoms, 392 k-points, 196-point k-mesh for the optics, 82 bands, k·p interpolation between the k-points): 84 s on 4 vCPUs (Intel Xeon)."]}}